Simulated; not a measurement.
{"formula": "Cs3KRu2O8", "space_group": "P-3m1", "property": "relaxed structure and formation energy", "method": {"name": "r²SCAN", "program": "dft", "known_error": "On oxides and halides in our tests, it missed measured formation enthalpies by 0.07 eV per atom and volumes by 1% on average. Its competing phases and elements may have used any of our builds. Put on one zero, their energies agreed within 0.13 meV per atom in nine of ten, but about one magnetic run in fifty ended in another state."}, "notes": ["A learned potential took the relaxation's first steps, and DFT finished it. No distortion of lower symmetry was looked for, except any that an order of spins or orbitals brings, so the crystal may be unstable against one.", "The hull is built from a list of measured and predicted phases of these elements, in the same method. Most of those were relaxed by a learned potential and then loosely by DFT, which in a few left the potential's cell as it was.", "In our tests the cohesive energies of 22 transition metals missed by 0.4 eV per atom on average, and a compound carries its elements' errors in proportion.", "A label such as Cs1 counts that element's sites, in the structure's order.", "The formation energy is relative to bcc Cs, bcc K, hcp Ru and O₂ molecules.", "Our list of phases has no other structure of this formula, so none was compared.", "Its gap is called direct or indirect in the zone of the magnetic cell, which is twice as large as the crystal's primitive cell and folds its bands.", "The calculation leaves out spin–orbit coupling, which is strong on Ru, and can change or remove the moments, and with them the order and any gap.", "r²SCAN can choose the wrong magnetic order, or give one to a crystal that really has none."], "caution": "Some of these results are doubtful; see the notes after them.", "structure": {"cell": {"a": 6.419, "c": 8.386}, "sites": [["Cs", "1a", 0, 0, 0], ["Cs", "2d", "1/3", "2/3", 0.3405], ["K", "1b", 0, 0, 0.5], ["Ru", "2d", "1/3", "2/3", 0.7859], ["O", "2d", "1/3", "2/3", 0.9941], ["O", "6i", 0.1854, 0.8146, 0.7041]], "relaxed_in": "r²SCAN", "before_relaxation": {"source": "a calculated one from the Alexandria database", "space_group": "P-3m1", "cell": {"a": 6.567, "c": 8.525}, "sites": [["Cs", "1a", 0, 0, 0], ["Cs", "2d", "1/3", "2/3", 0.3324], ["K", "1b", 0, 0, 0.5], ["Ru", "2d", "1/3", "2/3", 0.7818], ["O", "2d", "1/3", "2/3", 0.9899], ["O", "6i", 0.1859, 0.8141, 0.7022]]}}, "values": {"formation_energy_eV_per_atom": -1.501, "energy_above_hull_meV_per_atom": 1, "cohesive_energy_eV_per_atom": 4.23, "band_gap_eV": 1.35, "gap_is_direct": true, "least_direct_gap_eV": 1.35, "density_g_per_cm3": 4.26, "volume_Å3_per_atom": 21.37, "magnetic_order": "antiferromagnetic", "kind_of_order_is_decided_in_this_method": true, "net_moment_μB_per_formula_unit": 0.0, "dimensions_of_bonding": 3, "is_polar": false, "nearest_neighbours_Å": {"Ru–O": 1.75, "K–O": 2.68, "Cs–O": 2.91}, "neighbours": {"Cs1": "12 O (6 at 3.23 and 6 at 3.71 Å)", "Cs2": "10 O (1 at 2.91, 6 at 3.24 and 3 at 3.46 Å)", "K": "6 O at 2.68 Å [KO₆ octahedron, angles 84 to 96°]", "Ru": "4 O (1 at 1.75 and 3 at 1.78 Å) [RuO₄ tetrahedron, angles 106 to 113°]", "O1": "1 Ru at 1.75 Å and 4 Cs (1 at 2.91 and 3 at 3.71 Å)", "O2": "1 Ru at 1.78 Å, 1 K at 2.68 Å and 4 Cs (1 at 3.23, 2 at 3.24 and 1 at 3.46 Å)"}, "shortest_distances_of_other_pairs_Å": {"Cs–Ru": 3.74, "Cs–K": 3.94}, "lowest_mixture_of_other_formulas": [{"formula": "Cs2RuO4", "space_group": "Pnma", "share_of_atoms": 0.75, "formation_energy_eV_per_atom": -1.5, "structure_is_from": "the Materials Project"}, {"formula": "K2RuO4", "space_group": "P2_1/c", "share_of_atoms": 0.25, "formation_energy_eV_per_atom": -1.506, "structure_is_by_analogy": true}], "energy_above_that_mixture_meV_per_atom": 1}, "notes_on_the_results": {"notes": ["The relaxed crystal is itself among the listed phases, one from Alexandria.", "Without a U, the gap in r²SCAN of a compound with moments on an open d shell can be several times too narrow."]}, "run_times": {"relaxation_and_ground_state": ["The learned potential PET-MAD, first guess at the structure, which DFT may not use (14 atoms): 19 s on 4 vCPUs (AMD EPYC).", "r²SCAN single point, 8 runs: from 14 s (14 atoms, 36 k-points, light settings) to 47 s (14 atoms, 144 k-points, spin-polarised) on 4 vCPUs (Intel Xeon), summing to 3.8 min.", "r²SCAN single point, 5 runs (28 atoms, spin-polarised): from 10 s (18 k-points, light settings) to 30 s (72 k-points) on 16 vCPUs (Intel Xeon), summing to 84 s.", "r²SCAN relaxation (14 atoms, 36 k-points, spin-polarised, 6 steps): 9 s on 16 vCPUs (Intel Xeon).", "r²SCAN single point with band energies, 2 runs (28 atoms, 72 k-points, spin-polarised): 64 s (bands at 36 k-points) and 69 s (bands at 46 k-points) on 16 vCPUs (Intel Xeon).", "Together these used 77 vCPU-minutes."]}}